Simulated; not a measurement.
{"formula": "YBi2NiO6", "space_group": "R3", "property": "band gap", "method": {"name": "HSE06, without phonons or spin–orbit coupling, but for the values that name the coupling", "program": "dft", "known_error": "In our tests on 44 magnetic insulators of 3d metals, HSE06 missed the measured gap, mostly an edge of absorption, by 0.7 eV on average, and was usually too wide."}, "notes": ["Whether the gap is direct is judged in the zone of the magnetic cell, which is twice as large as the crystal's primitive cell and folds its bands.", "HSE06 can hold up moments and open a false gap in a compound that is really a metal, as many with one d electron or a mixed valence are.", "That is with the moments along c, and is only an estimate, since a magnet's band edges may be other states in the two methods.", "The remaining notes are on the crystal's structure and ground state.", "r²SCAN+U can choose the wrong magnetic order, or give one to a crystal that really has none."], "caution": "The crystal's structure or ground state is in some doubt; see the notes after the results.", "values": {"band_gap_eV": 1.12, "gap_type": "indirect", "least_direct_gap_eV": 1.24, "band_gap_with_spin_orbit_eV": 1.11, "sizes_of_the_largest_moments_within_atomic_spheres_μB": {"Ni": 1.76, "O": 0.2, "Bi": 0.11}}, "structure": {"cell": {"a": 5.719, "c": 14.776}, "sites": [["Y", "3a", 0, 0, 0], ["Bi", "3a", 0, 0, 0.2144], ["Bi", "3a", 0, 0, 0.7256], ["Ni", "3a", 0, 0, 0.5113], ["O", "9b", 0.0155, 0.726, 0.6058], ["O", "9b", 0.0207, 0.4038, 0.778]], "relaxed_in": "r²SCAN+U (U = 2.4 eV on Ni)", "starting_structure": "a calculated one from the Alexandria database"}, "ground_state": {"method": "r²SCAN+U", "program": "dft", "energy_above_hull_meV_per_atom": 143, "band_gap_eV": 0.46, "band_gap_with_spin_orbit_eV": 0.46, "magnetic_order": "antiferromagnetic", "kind_of_order_is_decided_in_this_method": false}, "notes_on_the_results": {"notes": ["The gap with spin–orbit coupling is HSE06's, less the 0.01 eV that the coupling takes from the gap in r²SCAN+U on this structure.", "The coupling changes the ground state's gap by at most a third, and on average narrows its direct gaps by under a third of the least one, so the bands are taken not to be inverted by it.", "The remaining notes are on the crystal's structure and ground state.", "The magnetic order is undecided, since the lowest states are too close to rank with confidence.", "The gap depends on the order: in r²SCAN+U and on the same k-points, another state, with a net moment of 3.0 μB per formula unit, has a gap that is 0.06 eV narrower."]}, "run_times": {"this_property": ["HSE06 single point with band energies (20 atoms, 32 k-points, bands at 2 k-points, spin-polarised): 1.9 min on 16 vCPUs (AMD EPYC)."]}}